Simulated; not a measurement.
{"formula": "CuMgInTe3", "space_group": "Cm", "property": "point defect", "of": {"defect": "Cu vacancy"}, "method": {"name": "HSE06 supercell at one k-point, with the atoms held where r²SCAN+rVV10 left them after a search in PBEsol, and corrected for its size", "program": "VASP 6.6.1, with our DFT code for the band gap and the permittivities, and pydefect 0.10.1 for the correction"}, "notes": ["Charges from +1 to −1 were calculated, in a supercell of 48 atoms whose images lie 10.9 Å apart. There, at one mean-value k-point, away from Γ, VASP relaxed six defect structures with PBEsol, and then, with r²SCAN+rVV10, the best at each charge that the defect held. A relaxation stops, often at its first step in the second functional, once it is predicted to gain under 4 meV more in the first or 8 meV in the second, and that gain is counted. One that runs out of steps may have up to 50 meV left. The size correction (after Kumagai and Oba) uses a static permittivity of 10.5 to 11.0 by axis.", "The remaining notes are on the crystal's structure and ground state.", "r²SCAN+rVV10 puts Cu's and Ag's filled d levels too high, so such a compound's gap is typically 0.6 to 1.1 eV too narrow, and can close.", "With spin–orbit coupling a gap in r²SCAN+rVV10 is usually too narrow, so it needn't be nearer the real one than the gap without."], "caution": "Some of these results are doubtful; see the notes after them.", "values": {"host_band_gap_eV": 1.42, "stable_charges": [0, -1], "transition_levels": [{"charges": "0/-1", "above_valence_band_eV": null, "below_conduction_band_eV": null}]}, "structure": {"cell": {"a": 14.748, "b": 4.443, "c": 6.277, "beta": 115.18}, "sites": [["Cu", "2a", 0, 0, 0], ["Mg", "2a", 0.3384, 0, 0.3245], ["In", "2a", 0.6631, 0, 0.6373], ["Te", "2a", 0.1572, 0, 0.9131], ["Te", "2a", 0.4985, 0, 0.2042], ["Te", "2a", 0.8448, 0, 0.5957]], "relaxed_in": "r²SCAN+rVV10", "starting_structure": "a calculated one, made by putting other elements into a structure from the Materials Project or the Crystallography Open Database and relaxing it with the learned potential PET-OMat"}, "ground_state": {"method": "r²SCAN+rVV10", "program": "our DFT code", "energy_above_hull_meV_per_atom": 27, "magnetic_order": "none"}, "notes_on_the_results": {"notes": ["VASP then ran HSE06 on two of the defect's structures and on the perfect cell, with the atoms held. Those are the states that were stable in r²SCAN or might become so, and the hybrid hasn't tested any other charge. The valence-band top is the perfect cell's highest level, moved by r²SCAN's step from its k-point to the true top, and the gap of 1.4 eV is HSE06's by our DFT code. These values leave out spin–orbit coupling, which narrows the ground state's gap by 0.12 eV.", "A carrier is widely spread in the hybrid. In so small a cell its exchange with itself and the size correction then make its level too deep, so that isn't settled. In our tests such acceptors came out 0.15 to 0.35 eV deeper than measured.", "As the Fermi level rises through the gap, the defect's charge goes from 0 to −1. (0/−1) isn't settled, and came out 0.00 eV above the valence-band top and 1.42 eV below the conduction-band bottom. No positive state was found to be stable in the gap.", "Counting from the valence-band top, the study from r²SCAN+rVV10's energies, in the same gap, has (0/−1) not settled.", "At a charge of −1, its 4 nearest Te (at first 2.57 to 2.60 Å away) move about 0.1 Å inwards. At a charge of 0, with one unpaired electron and 80% of the atoms' spin on four Te and three Cu, its 4 nearest Te (at first 2.57 to 2.60 Å away) move about 0.05 Å inwards.", "At a charge of 0 a carrier has a wide orbital, which in so small a cell gains up to 0.09 eV too much by exchange with itself, so it may be bound that much less."], "on_the_method": {"known_error": "This sort of defect wasn't checked systematically, but donors' levels deeper than 0.1 eV were 0.3 eV from measured ones on average, and anion vacancies' 0.5 eV."}}, "run_times": {"this_property": ["Our DFT code, r²SCAN single point, 2 runs (6 atoms): 12 s (48 k-points) and 22 s (192 k-points) on 4 vCPUs (AMD EPYC).", "Our DFT code, r²SCAN single point with band energies, 2 runs (6 atoms, 135 k-points): 18 s (bands at 22 k-points) and 35 s (bands at 164 k-points) on 4 vCPUs (AMD EPYC).", "Our DFT code, HSE06 single point with band energies (6 atoms, 72 k-points, bands at 3 k-points): 80 s on 16 vCPUs (AMD EPYC).", "Our DFT code, r²SCAN single point with band energies (6 atoms, 135 k-points, bands at 4 k-points): 12 s on 4 vCPUs (Intel Xeon 6975P-C).", "Our DFT code, r²SCAN DFPT Γ-point phonons, permittivity and Born charges with their ground state (6 atoms, 135 k-points, further k-points of its own for the field's response): 4.6 min on 4 vCPUs (Intel Xeon 6975P-C).", "pydefect, finite-size charge corrections, 14 runs: 1 to 4 s each on 4 vCPUs, summing to 29 s.", "Its runs, timed or not, include those on the perfect crystal, and the semilocal search for the defect's structures."]}}